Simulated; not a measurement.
{"formula": "GaAl3As4", "space_group": "P-43m", "property": "point defect", "of": {"defect": "O on As's site"}, "method": {"name": "r²SCAN supercell at one k-point, searched from several starting structures in PBEsol, corrected for its size, and set against HSE06's band edges", "program": "VASP 6.6.1, with our DFT code for the band edges and the permittivity, and pydefect 0.10.1 for the correction", "known_error": "Twenty donors' levels were 0.15 eV from measured ones on average, but the seven deeper than 0.1 eV were 0.4 off and the worst 1.4; formation energies were 0.5 eV off for Schottky and Frenkel pairs, nearly all in halides, and a like calculation of neutral oxygen vacancies was 0.8 eV off."}, "notes": ["Charges from +1 to −1 were calculated, in a supercell of 48 atoms whose images lie 9.8 Å apart. There, at one mean-value k-point, away from Γ, VASP relaxed eight defect structures with PBEsol, and then, with r²SCAN, the best at each charge that the defect held. A relaxation stops, often at its first step in the second functional, once it is predicted to gain under 4 meV more in the first or 8 meV in the second, and that gain is counted. One that runs out of steps may have up to 50 meV left. The size correction (after Kumagai and Oba) uses a static permittivity of 11.0.", "O₂ is taken as no richer than at 1000 K and 1 bar, and all else is at 0 K.", "The remaining notes are on the crystal's structure and ground state.", "The gap in r²SCAN is typically 20 to 30% too narrow, by our tests."], "caution": "Some of these results are doubtful; see the notes after them.", "structure": {"cell": {"a": 5.677}, "sites": [["Ga", "1a", 0, 0, 0], ["Al", "3c", 0, 0.5, 0.5], ["As", "4e", 0.2504, 0.2504, 0.2504]], "relaxed_in": "r²SCAN", "starting_structure": "an ordered model of a disordered alloy, made by putting other elements into a structure from the Materials Project or the Crystallography Open Database and relaxing it with the learned potential PET-OMat"}, "values": {"host_band_gap_eV": 1.9, "stable_charges": [1, 0, -1], "transition_levels": [{"charges": "+1/0", "above_valence_band_eV": 1.26, "below_conduction_band_eV": 0.64}, {"charges": "0/-1", "above_valence_band_eV": 1.29, "below_conduction_band_eV": 0.61}], "formation_energy_with_fermi_level_at_valence_band_top_eV": {"+1": 1.66, "0": 2.93, "-1": 4.21}, "formation_energy_with_fermi_level_in_mid_gap_eV": 2.61, "growth_for_these_energies": {"favours_the_defect": "most", "chemical_potentials_from_elements_at_0_K_eV": {"O": -5.28, "As": -0.91}, "in_equilibrium_with": ["elemental Ga", "solid AlAs from the Materials Project", "solid Al₂O₃ from the Materials Project"]}, "unpaired_electrons": {"+1": 0, "0": 1, "-1": 0}, "capture_of_a_carrier": {"charge_before": 0, "captures": "hole", "zero_phonon_line_eV": 1.26, "relaxation_energy_eV": 0.51, "mean_phonon_energy_meV": 26, "huang_rhys_factor": 19.5, "classical_barrier_to_nonradiative_capture_eV": 0.28, "emission_peak_if_radiative_eV": 0.75, "emission_width_at_300_K_eV": 0.4}}, "ground_state": {"method": "r²SCAN", "program": "our DFT code", "energy_above_hull_meV_per_atom": 3, "magnetic_order": "none"}, "notes_on_the_results": {"notes": ["Aligned by the mean electrostatic potential, HSE06's valence-band top lies 0.21 eV below r²SCAN's, and its conduction-band bottom 0.18 eV above r²SCAN's, whose gap is 1.51 eV with the supercell's settings. Unless it is said below, a deep level stays put while those edges move, so its depth changes by that edge's shift.", "At a charge of +1, it has 3 Al at 1.93 Å, where As had 1 Ga at 2.46 Å and 3 Al at 2.46 Å, and lies 0.6 Å off the site. At a charge of 0, with one unpaired electron and 49% of the atoms' spin on one Ga, it has 3 Al at 1.91 Å, where As had 1 Ga at 2.46 Å and 3 Al at 2.46 Å, and lies 0.7 Å off the site. At a charge of −1, it has 3 Al at 1.86 to 1.96 Å, where As had 1 Ga at 2.46 Å and 3 Al at 2.46 Å, and lies 0.9 Å off the site, and one Al atom has moved 0.9 Å towards the defect's site.", "These energies put the crystal 3 meV per atom above its competing phases of other formulas, which is within the functional's error, so it is taken as level with them, which narrows the chemical potentials' range or fixes them.", "At a charge of 0 the defect can capture a hole from the valence-band top, which frees 1.26 eV. The atoms then move, by 4.3 amu^½ Å in mass-weighted distance, and give 0.51 eV to phonons, so the emission peaks at 0.75 eV. Of that relaxation, 0.03 eV is the correction for the cell's size, mostly for the ions' polarisation beyond it. The motion and its forces are only those within the cell. By the forces that set off that motion, the phonons' mean energy is 26 meV, and so the Huang–Rhys factor is 19. That makes the band 0.27 eV wide at half its height in the cold, and 0.40 eV at 300 K. The two states' parabolas cross 0.28 eV up, which is the classical barrier to capture without light. Any error in HSE06's gap passes into these energies. Stiff modes rule the phonons' mean energy, so the Huang–Rhys factor is a lower bound. In our tests in GaN, this method's emission peaks were 0.15 to 0.9 eV too low.", "The charge 0 is stable by only 0.01 eV, which is within this method's error, so it may not be stable at all. Only the nearest neighbours are listed, so longer bonds may be left out."]}, "run_times": {"this_property": ["Our DFT code, r²SCAN single point (8 atoms, 54 k-points): 6 s on 4 vCPUs (AMD EPYC).", "Our DFT code, HSE06 single point with band energies (8 atoms, 54 k-points, bands at 1 k-point): 14 s on 16 vCPUs (AMD EPYC).", "Our DFT code, r²SCAN single point with band energies (8 atoms, 5×5×5 k-mesh, bands at 4 k-points): 4 s on 4 vCPUs (AMD EPYC).", "Our DFT code, r²SCAN DFPT Γ-point phonons, permittivity and Born charges with their ground state (8 atoms, 5×5×5 k-mesh, 5×5×5 k-mesh for the density and further k-points of its own for the field's response): 24 s on 16 vCPUs (AMD EPYC).", "pydefect, finite-size charge corrections, 12 runs: 2 to 3 s each on 4 vCPUs (AMD EPYC), summing to 26 s.", "Its runs, timed or not, include those on the perfect crystal, and any on an element, but not those behind its hull of competing phases."]}}